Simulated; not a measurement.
{"formula": "Ti3Ni4", "space_group": "R-3", "property": "relaxed structure and formation energy", "method": {"name": "r²SCAN", "program": "dft", "known_error": "On alloys and other crystals with few anions or none in our tests, it missed measured formation enthalpies by 0.05 eV per atom and volumes by 1.5% on average."}, "notes": ["A learned potential took the relaxation's first steps, and DFT finished it. No distortion of lower symmetry was looked for, except any that an order of spins or orbitals brings, so the crystal may be unstable against one.", "The hull is built from a list of measured and predicted phases of these elements, in the same method. Most of those were relaxed by a learned potential and then loosely by DFT, which in a few left the potential's cell as it was.", "In our tests the cohesive energies of 22 transition metals missed by 0.4 eV per atom on average, and a compound carries its elements' errors in proportion.", "The states at the Fermi level are averaged over about 0.1 eV.", "A label such as Ni1 counts that element's sites, in the structure's order.", "The formation energy is relative to ω-Ti (lower in r²SCAN than its usual form) and ferromagnetic fcc Ni.", "Our list of phases has no other structure of this formula, so none was compared."], "values": {"formation_energy_eV_per_atom": -0.403, "energy_above_hull_meV_per_atom": 16, "cohesive_energy_eV_per_atom": 5.07, "band_gap_eV": 0.0, "states_at_fermi_level_per_eV_per_atom": 0.67, "unenhanced_sommerfeld_coefficient_mJ_per_K2_per_mol_of_atoms": 1.58, "density_g_per_cm3": 6.99, "volume_Å3_per_atom": 12.85, "magnetic_order": "none", "dimensions_of_bonding": 3, "is_polar": false, "nearest_neighbours_Å": {"Ti–Ni": 2.42, "Ni–Ni": 2.5}, "neighbours": {"Ti": "9 Ni at 2.42 to 2.73 Å and 5 Ti (1 at 2.90, 2 at 3.13 and 2 at 3.18 Å)", "Ni1": "6 Ti at 2.50 Å and 2 Ni at 2.50 Å", "Ni2": "8 Ni (2 at 2.50 and 6 at 2.90 Å) and 6 Ti at 2.65 Å", "Ni3": "7 Ti at 2.42 to 2.73 Å and 4 Ni (1 at 2.56, 2 at 2.63 and 1 at 2.90 Å)"}, "lowest_mixture_of_other_formulas": [{"formula": "TiNi", "space_group": "Cmcm", "share_of_atoms": 0.714, "formation_energy_eV_per_atom": -0.4, "structure_is_from": "the Materials Project"}, {"formula": "TiNi3", "space_group": "P6_3/mmc", "share_of_atoms": 0.286, "formation_energy_eV_per_atom": -0.465, "structure_is_from": "the Materials Project"}], "energy_above_that_mixture_meV_per_atom": 16}, "measured": ["Measured: volume 13.03 Å³/atom (293 K, diffraction).", "Measured: volume 13.23 Å³/atom (diffraction)."], "structure": {"cell": {"a": 11.158, "c": 5.006}, "sites": [["Ti", "18f", 0.0427, 0.2194, 0.2179], ["Ni", "3a", 0, 0, 0], ["Ni", "3b", 0, 0, 0.5], ["Ni", "18f", 0.0525, 0.2649, 0.7071]], "relaxed_in": "r²SCAN", "before_relaxation": {"source": "a calculated one from the Materials Project", "space_group": "R-3", "cell": {"a": 11.161, "c": 5.013}, "sites": [["Ti", "18f", 0.0429, 0.2195, 0.2175], ["Ni", "3a", 0, 0, 0], ["Ni", "3b", 0, 0, 0.5], ["Ni", "18f", 0.0527, 0.2648, 0.7065]]}}, "notes_on_the_results": {"notes": ["The relaxed crystal is itself among the listed phases, one from the Materials Project, and the Materials Project or the COD lists a sample in its space group.", "No lower state came from starting with parallel or opposed spins."]}, "run_times": {"relaxation_and_ground_state": ["r²SCAN single point, 5 runs (14 atoms): from 17 s (175 k-points, light settings) to 89 s (56 k-points, spin-polarised) on 4 vCPUs, summing to 3.1 min.", "r²SCAN single point, 7 runs: from 18 s (14 atoms, 490 k-points) to 6.8 min (28 atoms, 112 k-points, spin-polarised, light settings) on 16 vCPUs, summing to 17 min.", "r²SCAN relaxation (14 atoms, 250 k-points, 6 steps): 65 s on 16 vCPUs (AMD EPYC).", "r²SCAN single point with band energies (14 atoms, 288 k-points, bands at 255 k-points): 35 s on 16 vCPUs (AMD EPYC).", "Together these used 5.2 vCPU-hours."]}}